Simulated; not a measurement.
{"material": "amorphous HfSiO₄ on GaN", "family": "amorphous insulators on GaN and silicon carbide", "design": {"channel": "GaN", "host": "Si", "guest": "Hf", "share": 0.5, "nitrogen": 0}, "what": "band alignment of amorphous HfSiO₄ on GaN(0001)", "method": "The line-up is the mean of 10 stacks in r²SCAN, and the insulator's edges are the median of 6 vibrating cells in dielectric-dependent PBE0. All were quenched with the learned potential PET-MAD. The channel's edges are HSE06's, with spin–orbit coupling. The code is our DFT code, but for the channel's lattice and spin–orbit shift and the permittivity, which are VASP's. The interfaces are abrupt, with no interlayer. A stack has a gap if r²SCAN gives it over 0.3 eV at its one k-point. The others are averaged in, and the barriers are unsound if they are the majority. The optical permittivity is from r²SCAN in VASP.", "check_against_measurements": {"summary": "Barriers for holes were compared with 18 photoemission values from three groups, mostly of simple oxides on GaN. A change of insulator within one group's values was 0.63 eV off, against 1.03 eV for predicting no change, but among the metal oxides alone it was hardly better than predicting no change. Barriers for electrons failed the same check (1.6 eV off, no better than no change), and oxynitrides, the interface's own dipole and the other properties are unchecked.", "properties": {"barrier for holes": {"bar": "missed, with an error in a change of 0.63 eV, where 0.5 was allowed and predicting no change gives 1.03", "least_change_taken_as_resolved": "0.65 eV"}}, "failed": {"barrier for electrons": "an error in a change of 1.63 eV, against a bar of 0.50 and 1.60 for predicting no change"}}, "known_limit": "Against 12 measured cases on GaN and SiC, ten of this method's conduction edges were within about 0.8 eV, as often high as low. MgO's was about 3 eV too low, and that of an oxide of Al and Ti 1.5 eV too high. So a change in the barrier for electrons between insulators was no better than predicting none.", "caveats": ["By our own rule, a cell is partly crystallised if its cations' strongest Bragg peak is over half a perfect crystal's. Glassy ones have 0.15 to 0.4 of it, and some lie between.", "The hybrid's gaps of these glasses can miss those of real films by about 2 eV either way. Silica's is 9.9 eV against a measured 8.9 (Afanas'ev and Stesmans, 2000), and MgO's barriers on GaN are 2.3 eV for holes and 0.1 for electrons, against a measured 1.2 and 2.8 (Supardan and colleagues, 2019)."], "against_photoemission": "This very pair wasn't compared. In the check's HfO₂ on GaN, the barrier for holes is 0.31 eV above the median of 2 series of measurements (whose values span 1.3 eV). In the check's SiO₂ on GaN, the barrier for holes is within 0.1 eV of the median of 2 series of measurements (whose values span 1.2 eV). This design may miss by another amount.", "percent_of_stacks_with_a_gap": 100.0, "channel_gap_ev": 3.154, "values": {"electron_barrier_ev": 2.919, "hole_barrier_ev": 1.487, "insulator_gap_ev": 7.56, "density_g_cm3": 5.17, "optical_permittivity": 2.932}, "standard_errors_of_sampling": {"electron_barrier_ev": 0.211, "hole_barrier_ev": 0.171, "insulator_gap_ev": 0.157, "density_g_cm3": 0.079, "optical_permittivity": 0.036}, "partly_crystallised_but_counted_with_the_rest": {"stacks": "0 of 10", "cells_of_the_glass": "0 of 6"}, "definitions": "The barrier for holes is the channel's valence edge less the insulator's, and that for electrons is the insulator's conduction edge less the channel's. By our own rule, the glass's valence edge passes over one filled level for every 20 anions, which in oxides usually puts it 0.2 to 0.7 eV under the highest, and with nitrogen can put it further. Its conduction edge passes over up to as many empty levels that are spread over fewer than ten atoms.", "run_times": ["r²SCAN and HSE06 on the channel's crystal in our DFT code (4 atoms): 11 s on 16 vCPUs (Intel Xeon).", "melt, quench and vibrations of the glass with PET-MAD, 6 runs (108 atoms): 848 to 2,033 s each on 4 vCPUs (AMD EPYC, Intel Xeon).", "r²SCAN relaxation of the glass in our DFT code, 6 runs (108 atoms): 125 to 521 s each on 16 vCPUs (AMD EPYC, Intel Xeon).", "levels of the glass in our DFT code, once with HSE06 and twice with dielectric-dependent PBE0, 6 runs (108 atoms): 339 to 556 s each on 16 vCPUs (AMD EPYC).", "melt and quench of the insulator on the channel with PET-MAD, 10 runs (291 atoms): 788 to 2,720 s each on 16 vCPUs (AMD EPYC, Intel Xeon).", "r²SCAN relaxation of the stack in our DFT code, 10 runs (381 atoms): 470 to 856 s each on 16 vCPUs (AMD EPYC)."]}